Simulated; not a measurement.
{"material": "amorphous Ni₅₅Ir₁₈P₁₈Ta₉", "nominal_atomic_percent": {"Ir": 18.0, "Ni": 55.0, "P": 18.0, "Ta": 9.0}, "how_its_cells_were_made": "The learned potential PET-MAD-S 1.6 cooled 6 melts of about 100 atoms (starting temperature 2200 to 2400 K) at 24 to 26 K/ps, with its pressure corrected to DFT's, to 45% of their starting temperature, and then to 300 K in a few ps. VASP, in r²SCAN at one k-point, without spin, then relaxed each glass's atoms and volume at 0 K. So fast a quench leaves more disorder than a real glass has, and the composition may really crystallise or unmix.", "cell": "Number 4 of 6. One cell's values scatter about the glass's.", "atoms_in_the_cell": {"Ir": 19, "Ni": 56, "P": 18, "Ta": 9}, "structure": {"method": "A learned potential's quench, relaxed in r²SCAN by VASP.", "cubic_cell_side_angstrom": 10.765, "positions_angstrom": {"Ir": [[2.38, 10.46, 2.76], [1.17, 6.33, 0.74], [8.5, 0.45, 5.46], [6.88, 7.18, 0.15], [1.19, 8.65, 7.47], [4.01, 6.14, 3.69], [8.27, 3.21, 5.63], [8.45, 7.98, 3.89], [3.68, 7.07, 1.05], [5.74, 3.17, 8.9], [1.78, 0.71, 0.32], [5.12, 5.74, 6.2], [4.91, 0.73, 10.18], [9.81, 3.97, 3.09], [7.41, 1.04, 9.06], [6.44, 1.79, 4.19], [5.42, 10.22, 7.72], [8.86, 9.32, 10.18], [1.48, 1.99, 8.56]], "Ni": [[2.51, 7.81, 9.64], [4.85, 8.42, 9.72], [6.35, 4.42, 4.07], [2.25, 2.38, 6.14], [0.54, 6.16, 8.28], [0.16, 7.96, 9.66], [7.21, 4.69, 10.69], [7.1, 8.1, 8.43], [3.17, 4.51, 1.19], [9.53, 7.39, 0.91], [7.59, 7.0, 6.28], [7.38, 3.35, 2.11], [0.3, 10.43, 9.28], [3.11, 10.59, 6.23], [5.87, 9.62, 1.06], [3.44, 3.9, 7.77], [7.96, 0.53, 0.86], [7.36, 10.29, 3.14], [3.1, 6.23, 7.91], [8.61, 5.54, 4.69], [5.93, 7.86, 2.92], [1.33, 5.26, 4.15], [5.55, 5.41, 1.78], [9.57, 9.75, 2.04], [0.86, 2.09, 2.49], [4.03, 1.59, 7.76], [0.98, 3.24, 0.23], [1.94, 7.61, 3.1], [3.7, 8.44, 7.24], [5.0, 10.36, 3.36], [3.45, 9.59, 0.57], [9.48, 2.46, 0.8], [3.93, 8.61, 4.8], [6.84, 5.53, 8.29], [9.84, 4.86, 0.62], [10.76, 0.02, 3.91], [2.42, 6.91, 5.71], [2.95, 3.55, 3.51], [5.88, 1.19, 1.8], [9.98, 9.2, 5.71], [5.32, 3.26, 0.69], [3.48, 1.86, 1.73], [4.65, 3.18, 5.71], [2.16, 4.95, 9.63], [9.22, 5.29, 7.14], [10.65, 2.2, 4.96], [1.4, 4.71, 6.63], [1.56, 9.17, 5.02], [10.41, 3.09, 7.28], [8.67, 3.53, 9.11], [9.49, 7.82, 7.7], [6.36, 9.19, 5.18], [10.43, 6.53, 2.92], [3.85, 1.44, 4.28], [6.43, 1.66, 6.78], [9.22, 10.27, 7.85]], "P": [[7.37, 2.54, 0.02], [1.13, 4.38, 2.13], [3.9, 8.69, 2.64], [7.95, 9.1, 6.57], [5.2, 0.23, 5.51], [10.76, 4.19, 9.24], [7.71, 8.64, 1.73], [5.2, 7.1, 8.02], [8.86, 1.66, 7.43], [10.39, 4.33, 5.37], [10.76, 8.61, 3.56], [6.62, 9.77, 9.79], [6.44, 3.93, 6.8], [3.14, 4.74, 5.39], [6.44, 6.54, 4.48], [5.02, 3.11, 2.83], [1.75, 1.25, 4.37], [10.22, 0.42, 0.45]], "Ta": [[7.97, 5.83, 2.24], [2.88, 10.33, 8.9], [8.95, 6.26, 9.55], [0.58, 0.36, 6.71], [10.7, 6.88, 5.67], [1.02, 8.93, 0.98], [3.35, 2.77, 10.05], [4.74, 5.52, 9.98], [8.89, 1.51, 3.09]]}}, "density": {"method": "The volume that VASP's r²SCAN gave after the learned potential's quench.", "known_error": "Against 31 measured amorphous metals it was 3% high on average, and its root-mean-square error in a change was 9%.", "g_per_cm3": 12.1}, "resistivity": {"method": "Calculated by the Kubo–Greenwood formula, in r²SCAN without spin, by our plane-wave PAW DFT code, at 500 eV on a shifted 3×3×3 mesh. The formula's delta function is broadened to a half-width of 0.1 eV at 1/e of its height. The conductivity is averaged over the axes. The structure is VASP's relaxed one, with no thermal motion, so the temperature enters only by the Fermi function. Spin–orbit coupling, localisation beyond the cell, and a real sample's impurities, voids and surfaces are left out.", "known_error": "It narrowly missed our bar on 93 measured amorphous metals with under 40% of Mn, Fe and Co. It was about 10% low on average, and the root-mean-square error of the logarithm was 26% (32% among films), against 53% for one constant. By a split made afterwards, the 71 that are based on transition metals give 21% against 28%, with 83% of clearly different pairs in the right order, where our bar is 85%. All ten that measure over 300 µΩ cm came out at 0.4 to 0.7 of that. Only one of the 93 held nitrogen, and none was a boride or phosphide of an early transition metal.", "at_300_k_microohm_cm": 171.0, "at_other_broadenings_microohm_cm": {"0.05 eV": 165.0, "0.2 eV": 174.0, "0.4 eV": 169.0}, "notes_on_the_results": {"cautions": ["Among the checked alloys that were calculated at 100 to 200 µΩ cm, one constant did as well as this method (22%), so a small difference from another such alloy may not be real."]}}, "density_of_states": {"method": "Our sums over the same levels, in r²SCAN without spin, by our plane-wave PAW DFT code, each broadened by exp(−x²/s²) with s = 0.15 eV, and counting both spins.", "known_error": "It wasn't checked against measurements. A measured Sommerfeld coefficient is larger than the bare one, by the electrons' coupling to vibrations and spins.", "at_the_fermi_level_per_ev_and_atom": 0.64}, "run_times": ["r²SCAN ground state and Kubo–Greenwood sums in our DFT code (102 atoms): 278 s on 16 vCPUs (AMD EPYC)."]}